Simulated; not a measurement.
{"formula": "Ta3Ge", "space_group": "I-4", "property": "surface energy and work function", "of": {"face": "(1 0 1)", "terminations": ["Ta, with Ta at 0.29 Å and Ta at 0.47 Å beneath it as cut", "Ge, with Ge at 0.25 Å, Ta at 0.39 Å and Ta at 0.90 Å beneath it as cut"]}, "method": {"name": "r²SCAN on a slab", "program": "dft", "known_error": "In our r²SCAN tests, work functions were 0.2 eV too low on average and up to 0.7 (37 faces of 16 crystals), and five elements' mean surface energies within 21% of measurement; compounds' are untested."}, "notes": ["The surface stress is rough: in our test on one face of a metal, it went from 0.8 to 1.9 N/m with the mesh and the thickness.", "The cut breaks 35.1 Ta–Ta (2.96 to 3.69 Å) and 25.0 Ta–Ge (2.62 to 2.92 Å) bonds per nm², for the two new faces together.", "The slab's two sides differ, so its energy and stress are their means, and any pair of numbers is in the order of the terminations.", "The slab is bare and stoichiometric. A learned potential (PET-OMat) chose its cut and starting positions, from which r²SCAN relaxed it, with its middle held. A reconstruction may have been missed, and no other thickness was tried.", "The values leave out spin–orbit coupling.", "The remaining notes are on the crystal's structure and ground state.", "A real form can lie above another if it is made at high pressure or temperature. DFT can also misrank two forms, as r²SCAN puts rutile above anatase, and hcp Co above bcc."], "structure": {"cell": {"a": 10.354, "c": 5.157}, "sites": [["Ta", "8g", 0.0152, 0.1441, 0.2404], ["Ta", "8g", 0.084, 0.5986, 0.0205], ["Ta", "8g", 0.1893, 0.7151, 0.4903], ["Ge", "8g", 0.0271, 0.2093, 0.7366]], "relaxed_in": "r²SCAN", "starting_structure": "a calculated one from the Materials Project", "slab": {"atoms": 48, "thickness_A": 13.8, "surface_cell": {"a": 7.76, "b": 7.76, "gamma": 83.7}}}, "values": {"mean_surface_energy_J_per_m2": 2.55, "work_function_eV": [3.78, 4.59], "mean_tensile_surface_stress_averaged_over_directions_N_per_m": 3.4, "outer_atoms_move_out_from_slab_middle_A": [{"Ta": -0.18}, {"Ge": -0.24}]}, "ground_state": {"method": "r²SCAN", "program": "dft", "energy_above_hull_meV_per_atom": 19, "magnetic_order": "none"}, "notes_on_the_results": {"notes": ["Another cut of this face gives 2.55 J/m², as the mean of its two sides.", "The remaining notes are on the crystal's structure and ground state.", "The crystal lies 19 meV per atom above another structure of this formula, one from the Materials Project in space group P4_2/n."]}, "run_times": {"this_property": ["The learned potential PET-OMat, first guess at the structure, which DFT may not use (16 atoms): 9 s on 4 vCPUs (AMD EPYC).", "The learned potential PET-OMat, screening and relaxations of candidate slabs, 3 runs (at most 112 atoms): from 60 s (1 face) to 4.0 min (14 faces) on 16 vCPUs, summing to 6.2 min.", "r²SCAN relaxation in a fixed cell, 4 runs (cell with vacuum): from 88 s (32 atoms, 49 k-points, 7 steps) to 2.9 min (48 atoms, 25 k-points, 6 steps) on 16 vCPUs (AMD EPYC), summing to 9.2 min.", "r²SCAN single point, 7 runs: from 75 s (32 atoms, 121 k-points, cell with vacuum) to 3.1 min (48 atoms, 49 k-points, cell with vacuum) on 16 vCPUs (AMD EPYC), summing to 14 min.", "Together these used 7.8 vCPU-hours.", "These runs were for 4 cuts of its faces together."]}}